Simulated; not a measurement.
{"formula": "Hf2ZrTaFe8", "space_group": "P3m1", "property": "relaxed structure and formation energy", "method": {"name": "r²SCAN", "program": "dft", "known_error": "On magnetic metals in our tests, it missed measured formation enthalpies by 0.08 eV per atom and volumes by 2% on average. Its competing phases and elements may have used any of our builds. Put on one zero, their energies agreed within 0.13 meV per atom in nine of ten, but about one magnetic run in fifty ended in another state."}, "notes": ["A learned potential took the relaxation's first steps, and DFT finished it. No distortion of lower symmetry was looked for, except any that an order of spins or orbitals brings, so the crystal may be unstable against one.", "The values with spin–orbit coupling rest on a further run, with no atom moved and the spins started along c. All the others leave it out.", "The hull is built from a list of measured and predicted phases of these elements, in the same method. Most of those were relaxed by a learned potential and then loosely by DFT, which in a few left the potential's cell as it was.", "In our tests the cohesive energies of 22 transition metals missed by 0.4 eV per atom on average, and a compound carries its elements' errors in proportion.", "The states at the Fermi level are averaged over about 0.1 eV.", "A label such as Hf1 counts that element's sites, in the structure's order.", "Our list of phases has no other structure of this formula, so none was compared.", "r²SCAN puts the magnetic metals Cr, Fe and Co too low in energy beside many of their compounds, so one that has been made can seem unstable, most of all where that element is among its competing phases. In our tests, the formation energies of CoSb, Co₂P, Zr₂Co, HfCo₂, FeGe, FeSi and Cr₃Si lay about 0.1 to 0.2 eV per atom above measured ones, but those of Pt's alloys with Cr or Fe (CrPt₃, FePt, FePt₃ and Fe₃Pt) lay about as far below.", "The magnetic orders were compared without spin–orbit coupling, which is strong on Ta, and can change which is lowest.", "r²SCAN can give a metal moments that are too large, or that the real one lacks, and can choose the wrong order."], "structure": {"cell": {"a": 4.963, "c": 8.095}, "sites": [["Hf", "1a", 0, 0, 0], ["Hf", "1b", "1/3", "2/3", 0.1251], ["Zr", "1a", 0, 0, 0.6195], ["Ta", "1b", "1/3", "2/3", 0.4994], ["Fe", "1c", "2/3", "1/3", 0.0601], ["Fe", "1c", "2/3", "1/3", 0.5596], ["Fe", "3d", 0.4987, 0.5013, 0.809], ["Fe", "3d", 0.8343, 0.1657, 0.3116]], "relaxed_in": "r²SCAN", "before_relaxation": {"source": "a calculated one, made by putting other elements into a structure from the Materials Project or the Crystallography Open Database and relaxing it with the learned potential PET-OMat", "space_group": "P3m1", "cell": {"a": 4.897, "c": 7.985}, "sites": [["Hf", "1a", 0, 0, 0], ["Hf", "1b", "1/3", "2/3", 0.1261], ["Zr", "1a", 0, 0, 0.6226], ["Ta", "1b", "1/3", "2/3", 0.4966], ["Fe", "1c", "2/3", "1/3", 0.0603], ["Fe", "1c", "2/3", "1/3", 0.5611], ["Fe", "3d", 0.4976, 0.5024, 0.8101], ["Fe", "3d", 0.8347, 0.1653, 0.3129]]}}, "values": {"formation_energy_eV_per_atom": -0.18, "energy_above_hull_meV_per_atom": 19, "cohesive_energy_eV_per_atom": 5.49, "band_gap_eV": 0.0, "states_at_fermi_level_per_eV_per_atom": 0.58, "unenhanced_sommerfeld_coefficient_mJ_per_K2_per_mol_of_atoms": 1.37, "density_g_per_cm3": 10.35, "volume_Å3_per_atom": 14.39, "magnetic_order": "ferrimagnetic", "kind_of_order_is_decided_in_this_method": true, "net_moment_μB_per_formula_unit": 15.27, "formation_energy_with_spin_orbit_eV_per_atom": -0.183, "band_gap_with_spin_orbit_eV": 0.0, "states_at_fermi_level_with_spin_orbit_per_eV_per_atom": 0.58, "dimensions_of_bonding": 3, "is_polar": true, "nearest_neighbours_Å": {"Fe–Fe": 2.46, "Zr–Fe": 2.87, "Ta–Fe": 2.88, "Hf–Fe": 2.9}, "neighbours": {"Hf1": "12 Fe (3 at 2.90, 3 at 2.91 and 6 at 2.92 Å), 3 Hf at 3.04 Å and 1 Zr at 3.08 Å", "Hf2": "12 Fe (6 at 2.90, 3 at 2.91 and 3 at 2.93 Å), 1 Ta at 3.03 Å and 3 Hf at 3.04 Å", "Zr": "12 Fe (3 at 2.87, 3 at 2.91 and 6 at 2.92 Å), 3 Ta at 3.03 Å and 1 Hf at 3.08 Å", "Ta": "12 Fe (3 at 2.88 and 9 at 2.91 Å), 3 Zr at 3.03 Å and 1 Hf at 3.03 Å", "Fe1": "6 Fe at 2.49 Å and 6 Hf at 2.91 Å [icosahedron]", "Fe2": "6 Fe (3 at 2.47 and 3 at 2.48 Å), 3 Zr at 2.91 Å and 3 Ta at 2.91 Å [icosahedron]", "Fe3": "6 Fe at 2.46 to 2.50 Å, 1 Ta at 2.88 Å, 2 Zr at 2.92 Å and 3 Hf (2 at 2.92 and 1 at 2.93 Å) [icosahedron]", "Fe4": "6 Fe (3 at 2.47, 1 at 2.49 and 2 at 2.50 Å), 1 Zr at 2.87 Å, 3 Hf at 2.90 Å and 2 Ta at 2.91 Å [icosahedron]"}, "lowest_mixture_of_other_formulas": [{"formula": "HfFe2", "space_group": "Fd-3m", "share_of_atoms": 0.5, "formation_energy_eV_per_atom": -0.256, "structure_is_from": "the Materials Project"}, {"formula": "TaFe2", "space_group": "P6_3/mmc", "share_of_atoms": 0.25, "formation_energy_eV_per_atom": -0.083, "structure_is_from": "the Materials Project"}, {"formula": "ZrFe2", "space_group": "Fd-3m", "share_of_atoms": 0.25, "formation_energy_eV_per_atom": -0.199, "structure_is_from": "the Materials Project"}], "energy_above_that_mixture_meV_per_atom": 19}, "notes_on_the_results": {"notes": ["The formation energy is relative to hcp Hf, ω-Zr (lower in r²SCAN than its usual form), bcc Ta and ferromagnetic bcc Fe."]}, "run_times": {"relaxation_and_ground_state": ["The learned potential PET-OMat, first guess at the structure, which DFT may not use (12 atoms): 7 s on 4 vCPUs (AMD EPYC).", "r²SCAN single point, 2 runs (12 atoms, spin-polarised): 41 s (75 k-points) and 87 s (240 k-points, light settings) on 4 vCPUs (AMD EPYC).", "r²SCAN relaxation, 3 runs (spin-polarised): from 26 s (12 atoms, 288 k-points, 6 steps) to 74 s (24 atoms, 144 k-points, 6 steps) on 16 vCPUs, summing to 2.8 min.", "r²SCAN single point, 10 runs (12 atoms, light settings): from 19 s (240 k-points) to 66 s (240 k-points, spin-polarised) on 4 vCPUs, summing to 5.8 min.", "r²SCAN single point, 15 runs (spin-polarised): from 21 s (12 atoms, 240 k-points, light settings) to 77 s (24 atoms, 144 k-points, light settings) on 16 vCPUs, summing to 9.2 min.", "r²SCAN single point with band energies (12 atoms, 600 k-points, bands at 173 k-points, spin-polarised): 59 s on 16 vCPUs (AMD EPYC).", "r²SCAN single point with density of states (12 atoms, 144 k-points, 1,152-point k-mesh for the density of states, spin-polarised): 23 s on 16 vCPUs (AMD EPYC).", "r²SCAN+SOC single point with density of states (12 atoms, 144 k-points, 1,152-point k-mesh for the density of states): 77 s on 16 vCPUs (AMD EPYC).", "Together these used 4.4 vCPU-hours."]}}